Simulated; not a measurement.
{"formula": "Na2C3O2", "space_group": "C2/c", "property": "infrared spectrum", "method": {"name": "r²SCAN, from the harmonic vibrations at Γ and the Born charges", "program": "dft", "known_error": "In our tests of r²SCAN on 200 measured infrared and Raman lines of 41 crystals, half of the frequencies were within 1.6% and nine in ten within 7%, soft ones worst, but no intensity was compared with a measurement."}, "notes": ["By symmetry, the optical modes are 9Ag + 12Bg, seen in Raman spectra alone; and 8Au + 10Bu, seen in infrared spectra alone.", "Only a few kinds of bond are examined in naming a mode's motion, so it may also stretch others.", "The lines are at their harmonic, transverse frequencies. Stability away from Γ wasn't calculated. Intensities are areas, averaged over directions and for a mole of the formula as it's written. A relative one has the largest as 100, and is null where symmetry forbids the line. Brackets give the direction of the field that is absorbed. Only the main shares of the kinetic energy are given.", "The remaining notes are on the crystal's structure and ground state.", "The gap in r²SCAN is typically 20 to 30% too narrow, by our tests."], "structure": {"cell": {"a": 9.314, "b": 7.281, "c": 6.322, "beta": 119.44}, "sites": [["Na", "8f", 0.1858, 0.1211, 0.2333], ["C", "4e", 0, 0.495, 0.25], ["C", "4e", 0, 0.6949, 0.25], ["C", "4e", 0, 0.8647, 0.25], ["O", "8f", 0.1376, 0.4147, 0.3331]], "relaxed_in": "r²SCAN", "starting_structure": "a measured one from the Crystallography Open Database"}, "values": {"infrared_active_lines": 18, "strongest_line_cm-1": 1576, "its_intensity_km_per_mol": 968, "total_intensity_km_per_mol": 2619, "highest_polar_longitudinal_frequency_cm-1": 2070, "lines": [{"frequency_cm-1": 100, "symmetry": "Ag", "relative_intensity": null, "raman_active": true, "kinetic_energy": "Na 39%, C 32%, O 28%", "motion": "shifts C₃O₂ groups"}, {"frequency_cm-1": 101, "symmetry": "Bg", "relative_intensity": null, "raman_active": true, "kinetic_energy": "Na 46%, O 30%, C 24%"}, {"frequency_cm-1": 130, "symmetry": "Ag", "relative_intensity": null, "raman_active": true, "kinetic_energy": "O 51%, Na 47%"}, {"frequency_cm-1": 150, "symmetry": "Bg", "relative_intensity": null, "raman_active": true, "kinetic_energy": "O 60%, C 27%", "motion": "turns C₃O₂ groups"}, {"frequency_cm-1": 152, "symmetry": "Au (∥ b)", "relative_intensity": 0, "raman_active": false, "kinetic_energy": "Na 91%"}, {"frequency_cm-1": 154, "symmetry": "Bu (⊥ b)", "relative_intensity": 1, "raman_active": false, "kinetic_energy": "Na 50%, C 26%, O 24%"}, {"frequency_cm-1": 159, "symmetry": "Bg", "relative_intensity": null, "raman_active": true, "kinetic_energy": "Na 60%, C 22%, O 18%"}, {"frequency_cm-1": 170, "symmetry": "Au (∥ b)", "relative_intensity": 4, "raman_active": false, "kinetic_energy": "Na 93%"}, {"frequency_cm-1": 171, "symmetry": "Ag", "relative_intensity": null, "raman_active": true, "kinetic_energy": "Na 75%, O 24%"}, {"frequency_cm-1": 174, "symmetry": "Bg", "relative_intensity": null, "raman_active": true, "kinetic_energy": "Na 51%, C 26%, O 23%"}, {"frequency_cm-1": 176, "symmetry": "Bu (⊥ b)", "relative_intensity": 9, "raman_active": false, "kinetic_energy": "Na 55%, C 25%, O 19%"}, {"frequency_cm-1": 179, "symmetry": "Ag", "relative_intensity": null, "raman_active": true, "kinetic_energy": "Na 75%, O 25%"}, {"frequency_cm-1": 182, "symmetry": "Bu (⊥ b)", "relative_intensity": 12, "raman_active": false, "kinetic_energy": "C 62%, Na 35%"}, {"frequency_cm-1": 193, "symmetry": "Bg", "relative_intensity": null, "raman_active": true, "kinetic_energy": "C 48%, Na 29%, O 22%"}, {"frequency_cm-1": 201, "symmetry": "Bu (⊥ b)", "relative_intensity": 8, "raman_active": false, "kinetic_energy": "O 59%, Na 35%"}, {"frequency_cm-1": 210, "symmetry": "Bg", "relative_intensity": null, "raman_active": true, "kinetic_energy": "C 58%, Na 29%"}, {"frequency_cm-1": 212, "symmetry": "Au (∥ b)", "relative_intensity": 2, "raman_active": false, "kinetic_energy": "O 81%, Na 17%", "motion": "turns C₃O₂ groups"}, {"frequency_cm-1": 227, "symmetry": "Bg", "relative_intensity": null, "raman_active": true, "kinetic_energy": "Na 62%, O 21%, C 17%"}, {"frequency_cm-1": 236, "symmetry": "Bu (⊥ b)", "relative_intensity": 7, "raman_active": false, "kinetic_energy": "C 56%, Na 25%, O 20%", "motion": "turns C₃O₂ groups"}, {"frequency_cm-1": 236, "symmetry": "Ag", "relative_intensity": null, "raman_active": true, "kinetic_energy": "Na 64%, C 20%, O 16%"}, {"frequency_cm-1": 241, "symmetry": "Au (∥ b)", "relative_intensity": 13, "raman_active": false, "kinetic_energy": "Na 59%, O 25%, C 17%"}, {"frequency_cm-1": 267, "symmetry": "Bu (⊥ b)", "relative_intensity": 1, "raman_active": false, "kinetic_energy": "C 61%, O 25%", "motion": "bends C₃O₂ groups"}, {"frequency_cm-1": 277, "symmetry": "Bg", "relative_intensity": null, "raman_active": true, "kinetic_energy": "C 65%, O 27%", "motion": "bends C₃O₂ groups"}, {"frequency_cm-1": 292, "symmetry": "Bu (⊥ b)", "relative_intensity": 9, "raman_active": false, "kinetic_energy": "C 78%, O 17%", "motion": "bends C₃O₂ groups"}, {"frequency_cm-1": 321, "symmetry": "Bg", "relative_intensity": null, "raman_active": true, "kinetic_energy": "C 91%", "motion": "bends C₃O₂ groups"}, {"frequency_cm-1": 601, "symmetry": "Ag", "relative_intensity": null, "raman_active": true, "kinetic_energy": "O 55%, C 44%", "motion": "bends C₃O₂ groups"}, {"frequency_cm-1": 602, "symmetry": "Au (∥ b)", "relative_intensity": 0, "raman_active": false, "kinetic_energy": "O 54%, C 46%", "motion": "bends C₃O₂ groups"}, {"frequency_cm-1": 636, "symmetry": "Bu (⊥ b)", "relative_intensity": 0, "raman_active": false, "kinetic_energy": "C 66%, O 34%", "motion": "bends C₃O₂ groups"}, {"frequency_cm-1": 640, "symmetry": "Bg", "relative_intensity": null, "raman_active": true, "kinetic_energy": "C 66%, O 34%", "motion": "bends C₃O₂ groups"}, {"frequency_cm-1": 796, "symmetry": "Bu (⊥ b)", "relative_intensity": 6, "raman_active": false, "kinetic_energy": "C 87%", "motion": "bends C₃O₂ groups"}, {"frequency_cm-1": 820, "symmetry": "Bg", "relative_intensity": null, "raman_active": true, "kinetic_energy": "C 86%", "motion": "bends C₃O₂ groups"}, {"frequency_cm-1": 895, "symmetry": "Ag", "relative_intensity": null, "raman_active": true, "kinetic_energy": "O 57%, C 43%"}, {"frequency_cm-1": 896, "symmetry": "Au (∥ b)", "relative_intensity": 8, "raman_active": false, "kinetic_energy": "O 59%, C 41%"}, {"frequency_cm-1": 1351, "symmetry": "Ag", "relative_intensity": null, "raman_active": true, "kinetic_energy": "C 58%, O 42%"}, {"frequency_cm-1": 1363, "symmetry": "Au (∥ b)", "relative_intensity": 78, "raman_active": false, "kinetic_energy": "C 59%, O 41%"}, {"frequency_cm-1": 1561, "symmetry": "Bg", "relative_intensity": null, "raman_active": true, "kinetic_energy": "C 69%, O 31%", "motion": "stretches C–O antisymmetrically"}, {"frequency_cm-1": 1576, "symmetry": "Bu (⊥ b)", "relative_intensity": 100, "raman_active": false, "kinetic_energy": "C 70%, O 30%", "motion": "stretches C–O antisymmetrically"}, {"frequency_cm-1": 2064, "symmetry": "Au (∥ b)", "relative_intensity": 13, "raman_active": false, "kinetic_energy": "C 100%", "motion": "stretches C–C"}, {"frequency_cm-1": 2067, "symmetry": "Ag", "relative_intensity": null, "raman_active": true, "kinetic_energy": "C 100%", "motion": "stretches C–C"}]}, "ground_state": {"method": "r²SCAN", "program": "dft", "energy_above_hull_meV_per_atom": 327, "magnetic_order": "none"}, "notes_on_the_results": {"notes": ["The Born charges, as means over directions and each element's atoms, are 1.11 for Na, 0.18 for C and −1.38 for O. A line's dipole needn't follow from the mean Born charges, since their principal values run from −1.50 to 2.64 for C and from −2.26 to −0.81 for O."]}, "run_times": {"this_property": ["r²SCAN DFPT Γ-point phonons, permittivity and Born charges with their ground state (14 atoms, 48 k-points, further k-points of its own for the field's response): 17 s on 16 vCPUs (AMD EPYC)."]}}